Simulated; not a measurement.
{"formula": "Ba2Au7Ga12", "space_group": "P-3", "property": "plasma frequency and Fermi velocity", "method": {"name": "r²SCAN", "program": "The DFT code and BoltzTraP2 26.3.1", "known_error": "In our tests on 28 metals, its plasma frequencies missed the measured ones by 13% in the median and were mostly too high, most of all in the magnets Fe and FeSn, at 1.7 and 2.6 times the measured."}, "notes": ["BoltzTraP2 interpolated the bands from 1786 irreducible k-points. The sums over the Fermi surface are at 300 K, without spin–orbit coupling. The plasma frequency is Drude's, unscreened. All electrons are taken to have one mean free path λ, which isn't calculated. Correlations that make electrons heavier are left out."], "structure": {"cell": {"a": 10.485, "c": 4.458}, "sites": [["Ba", "2d", "1/3", "2/3", 0.2453], ["Au", "1a", 0, 0, 0], ["Au", "6g", 0.0893, 0.398, 0.7265], ["Ga", "6g", 0.0689, 0.6378, 0.7651], ["Ga", "6g", 0.128, 0.2611, 0.2399]], "relaxed_in": "r²SCAN", "starting_structure": "a calculated one from the Alexandria database"}, "values": {"plasma_frequency_eV": 4.09, "rms_fermi_velocity_1e5_m_per_s": 5.91, "resistivity_times_mean_free_path_1e-16_ohm_m2": 18.4, "lowest_plasma_frequency_eV": 3.83, "highest_plasma_frequency_eV": 4.56, "resistivity_times_mean_free_path_along_best_axis_1e-16_ohm_m2": 15.1, "resistivity_times_mean_free_path_along_worst_axis_1e-16_ohm_m2": 20.7}, "ground_state": {"method": "r²SCAN", "program": "dft", "energy_above_hull_meV_per_atom": 37, "magnetic_order": "none"}, "notes_on_the_results": {"notes": ["The plasma frequency is 3.83 eV in the ab plane and 4.56 along c, with a root mean square of 4.09. On their own k-mesh, these sums have 0.37 states per eV and atom at the Fermi level.", "The resistivity times λ is 20.7 × 10⁻¹⁶ Ω m² in the ab plane and 15.1 along c, with a harmonic mean of 18.4."]}, "run_times": {"this_property": ["r²SCAN single point with band energies, 10 runs (21 atoms, 144 k-points): from 33 s (bands at 38 k-points) to 3.0 min (bands at 893 k-points) on 16 vCPUs, summing to 18 min.", "BoltzTraP2, band interpolation and Boltzmann transport, 5 runs (21 atoms, 9 bands): from 3 s (38 irreducible k-points) to 21 s (1,786 irreducible k-points) on 4 vCPUs (AMD EPYC), summing to 39 s.", "Together these used 4.9 vCPU-hours."]}}